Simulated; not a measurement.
{"formula": "TmAl3C3", "space_group": "P6_3/mmc", "property": "orbital make-up of the electronic states", "method": {"name": "r²SCAN, with Löwdin's projections of the states", "program": "our DFT code", "known_error": "In our tests on 61 crystals, our DFT code and VASP agreed within 0.05 eV on a centre and 1 point on a share nine times in ten, but another choice of orbitals often changes a share by 10 to 60% of itself, and typically moves a centre by 0.1 eV, or by 0.3 for an early metal's d and 0.7 for a metal's p."}, "notes": ["Our DFT code projects the states on free atoms' orbitals, made orthogonal by Löwdin's method, and our own script averages over energy, so counts and shares are approximate.", "A shell's centre is the mean energy of the middle 80% of its filled states, over all its element's atoms, and its marks are the means around their 10% and 90% points. Its count includes its share of the bonds, so a formally empty shell has one too.", "Energies are from the valence-band top, and states are counted down to −17 eV. A shell may have gaps between its marks, so its centre is a mean and needn't be a level. Weight in a distant band can pull a mark far out, and the centre too.", "The shares of the highest filled and the lowest empty state are means over any states that are degenerate with them. Those within 0.3 eV can differ, since a flatter band nearby can outweigh that state.", "The rest of the states lies in shells that aren't named, such as most elements' outer s, or in no orbital, as between the atoms. Most metals' empty p shells aren't projected on, so their neighbours' counts and shares take in part of that weight.", "The d shell of Tm is wide enough to take in part of the neighbours' states, so its weight in the filled states can be too high.", "The remaining notes are on the crystal's structure and ground state.", "Tm is calculated as trivalent, with its 4f electrons held in the core, so their moment and levels are left out. Its PAW file is pslibrary's, regenerated with an added f projector that was set by agreement with VASP.", "Tm's empty 4f level may really lie below the conduction band, and narrow the gap."], "caution": "The crystal's structure or ground state is in some doubt; see the notes after the results.", "structure": {"cell": {"a": 3.398, "c": 17.126}, "sites": [["Tm", "2a", 0, 0, 0], ["Al", "2c", "1/3", "2/3", 0.25], ["Al", "4f", "1/3", "2/3", 0.6329], ["C", "2d", "1/3", "2/3", 0.75], ["C", "4f", "1/3", "2/3", 0.0913]], "relaxed_in": "r²SCAN", "starting_structure": "a calculated one from the Materials Project"}, "values": {"filled_shells": {"Tm 5d": {"electrons_per_atom": 2.0, "centre_eV": null, "lower_mark_eV": null, "upper_mark_eV": -1.5}, "Al 3p": {"electrons_per_atom": 1.5, "centre_eV": null, "lower_mark_eV": null, "upper_mark_eV": -2.0}, "C 2p": {"electrons_per_atom": 3.8, "centre_eV": -3.01, "lower_mark_eV": -5.9, "upper_mark_eV": -1.1}}, "shares_within_0.3_eV_of_the_valence_band_top_percent": {"C 2p": 90, "Al 3p": 2, "Tm 5d": 2, "the rest": 5}, "shares_within_0.3_eV_of_the_conduction_band_bottom_percent": {"Tm 5d": 58, "C 2p": 15, "Al 3p": 12, "the rest": 16}, "shares_of_the_highest_filled_state_percent": {"C 2p": 95, "the rest": 5}, "shares_of_the_lowest_empty_state_percent": {"Tm 5d": 58, "Al 3p": 12, "C 2p": 11, "the rest": 19}}, "ground_state": {"method": "r²SCAN", "program": "our DFT code", "energy_above_hull_meV_per_atom": 0, "magnetic_order_without_4f_moments": "none"}, "notes_on_the_results": {"notes": ["Part of Tm 5d lies far down, among the s bands, which pull its lower mark down to −10.7 eV, and can pull its centre too, which comes out at −4.04 eV, so neither is given as a value.", "Part of Al 3p lies far down, among the s bands, which pull its lower mark down to −12.2 eV, and can pull its centre too, which comes out at −6.28 eV, so neither is given as a value.", "The remaining notes are on the crystal's structure and ground state.", "In r²SCAN, a gap as narrow as this crystal's is often half the real one, or less."]}, "run_times": {"this_property": ["Our DFT code, r²SCAN single point with density of states (14 atoms, 300 k-points, 1,444-point k-mesh for the density of states): 9 s on 16 vCPUs (AMD EPYC)."]}}